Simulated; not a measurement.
{"material": "monolayer MoSe₂ on AuAl₂(111)", "family": "contacts to monolayer semiconductors", "design": {"channel": "MoSe2", "contact": "AuAl2", "face": null}, "system": "monolayer MoSe₂ on AuAl₂(111)", "channel": "MoSe₂", "contact": "AuAl₂", "contact_structure": "fluorite", "contact_face": "(111)", "method": "One unstrained sheet on a slab of the contact, relaxed in r²SCAN+rVV10 by our DFT code, with 0.1 eV of Gaussian smearing, from a structure that the learned potential PET-MAD had chosen and relaxed. The Fermi level and the electrostatic potential are from r²SCAN+rVV10 single points in our DFT code. The work of separation is from r²SCAN+rVV10 single points on the whole and its two parts, in our DFT code. The free sheet's HSE06 band edges, from our DFT code, with corrections for spin–orbit coupling and the k-mesh from r²SCAN+rVV10 in VASP 6.6.1 (our patched build), are placed by the electrostatic potential at the sheet's innermost atoms. The values are the cells' weighted mean. The sheet can shift the work function even of this contact's underside, so that is taken from a single point on each bare slab, with the contact's atoms left in place, in r²SCAN+rVV10 in our DFT code. The change in the vacuum level is counted from that bare underside too, so it includes any change that the sheet makes by moving the contact's top atoms.", "check_against_measurements": {"summary": "Against published spectra of 18 monolayers on clean conductors (such as those of Bruix et al.), hole barriers were 0.20 eV off (root mean square, and 0.64 at worst), and the change from one channel to another 0.13 eV off, while three monolayer transistors' electron barriers (Xing et al. and Liu et al.) were 0.16 to 0.63 eV under the calculated ones. The change from one contact to another is much less sure: in those spectra it was 0.23 eV off, no better than predicting no change (0.20), and in devices, mostly of thicker flakes that were calculated as one sheet, it was 0.34 eV off against 0.42, a gain that rests on one laboratory's series, with only 5 of 14 large calculated changes measured at half their size or more. One more measured contact gave no result, as its relaxation didn't settle. A later comparison, with one spectrum each of MoSSe, WSSe, PtTe₂, phosphorene, arsenene and PbI₂ (such as that of Sakano et al.), was worse: their hole barriers were 0.38 eV off (0.73 for phosphorene), and a change of channel 0.41 eV, against 0.73 for predicting none. Beyond those, only the dichalcogenides of Mo and W, PtSe₂, InSe and GaSe were compared. The other properties, the metallic compounds and most of the other contacts weren't.", "properties": {"electron barrier": {"bar": "missed, with an error of 0.23 eV in a change of contact in spectra, against 0.20 for predicting no change, though it met the bar in devices and, over all the spectra, for a change of channel", "least_change_taken_as_resolved": "0.45 eV"}, "hole barrier": {"bar": "missed, with an error of 0.23 eV in a change of contact in spectra, against 0.20 for predicting no change, though it met the bar in devices and, over all the spectra, for a change of channel", "least_change_taken_as_resolved": "0.45 eV"}}, "failed": {"a barrier's change between two contacts, against spectra": "an error in a change of 0.23 eV, against a bar of 0.40 and 0.20 for predicting no change, though it beat that against devices"}}, "limits": "This is an ideal, clean and static contact to an undoped sheet, unlike a metal that is evaporated straight onto one. The free sheet's edges are moved rigidly, which leaves out the contact's screening of the gap and the mixing of their states. Barriers read from transistors can be far lower. Only pure Fe, Co and Ni have spin, and no charge density wave is looked for, though a contact's free top layer can relax into one. A thin slab's work function and the change in its vacuum level swing with its thickness, and the sheet can settle differently on each slab. Here the two slabs' changes are 0.08 eV apart (1.9% of the work function).", "definitions": "The electron barrier is the sheet's conduction edge less the Fermi level, and the hole barrier the Fermi level less its valence edge. The spacing is between the two facing planes of atoms. The work of separation parts the two without letting either relax.", "free_sheet": {"structure": "2H", "lattice_A": [3.304, 3.304], "ionisation_energy_eV": 5.622, "electron_affinity_eV": 3.817}, "values": {"electron_barrier_eV": 0.653, "hole_barrier_eV": 1.152, "work_function_of_slab_underside_eV": 4.334, "vacuum_level_change_on_adding_sheet_eV": 0.142, "rigid_work_of_separation_J_per_m2": 0.601, "spacing_between_outer_planes_A": 2.618}, "cells": [{"contact_thickness": "9 planes", "contact_strains": [0.0202, 0.0202], "area_A2": 113.42, "weight": 0.5, "values": {"electron_barrier_eV": 0.588, "hole_barrier_eV": 1.217, "work_function_of_slab_underside_eV": 4.223, "vacuum_level_change_on_adding_sheet_eV": 0.183, "rigid_work_of_separation_J_per_m2": 0.635, "spacing_between_outer_planes_A": 2.598}, "largest_force_eV_per_A": 0.036, "structure_from_learned_potential": {"cell_A": [[0.0, 11.444, 0.0], [-9.911, -5.722, 0.0], [0.0, 0.0, 28.044]], "symbols": ["Mo", "Se", "Se", "Mo", "Se", "Se", "Mo", "Se", "Se", "Mo", "Se", "Se", "Mo", "Se", "Se", "Mo", "Se", "Se", "Mo", "Se", "Se", "Mo", "Se", "Se", "Mo", "Se", "Se", "Mo", "Se", "Se", "Mo", "Se", "Se", "Mo", "Se", "Se", "Al", "Al", "Al", "Al", "Al", "Al", "Al", "Au", "Au", "Au", "Au", "Au", "Au", "Au", "Al", "Al", "Al", "Al", "Al", "Al", "Al", "Al", "Al", "Al", "Al", "Al", "Al", "Al", "Au", "Au", "Au", "Au", "Au", "Au", "Au", "Al", "Al", "Al", "Al", "Al", "Al", "Al", "Al", "Al", "Al", "Al", "Al", "Al", "Al", "Au", "Au", "Au", "Au", "Au", "Au", "Au", "Al", "Al", "Al", "Al", "Al", "Al", "Al"], "positions_A": [[-9.481, -3.255, 19.322], [-9.459, -1.348, 20.993], [-9.512, -1.352, 17.669], [-6.175, -3.27, 19.363], [-6.198, -1.342, 20.997], [-6.197, -1.406, 17.677], [-7.839, -0.403, 19.298], [-7.811, 1.526, 20.934], [-7.888, 1.517, 17.648], [-9.502, 2.492, 19.325], [-9.466, 4.387, 20.991], [-9.515, 4.429, 17.669], [-4.535, -0.422, 19.333], [-4.548, 1.524, 20.94], [-4.494, 1.455, 17.65], [-6.176, 2.468, 19.244], [-6.176, 4.348, 20.938], [-6.136, 4.427, 17.649], [-7.83, 5.341, 19.298], [-7.841, 7.213, 20.996], [-7.812, 7.264, 17.671], [-1.235, -0.386, 19.358], [-1.233, 1.532, 20.995], [-1.206, 1.492, 17.67], [-2.862, 2.463, 19.301], [-2.867, 4.355, 20.996], [-2.813, 4.382, 17.675], [-4.494, 5.335, 19.333], [-4.534, 7.208, 21.044], [-4.497, 7.255, 17.727], [-1.21, 5.339, 19.358], [-1.192, 7.242, 21.039], [-1.255, 7.25, 17.72], [-2.873, 8.191, 19.406], [-2.891, 10.119, 21.042], [-2.869, 10.065, 17.726], [0.006, -0.028, 15.125], [-1.437, 4.077, 15.125], [-4.268, 0.857, 15.069], [-7.08, -2.44, 15.113], [-2.834, 8.166, 14.937], [-5.702, 4.863, 15.07], [-8.458, 1.619, 15.068], [-3.796, 3.279, 14.364], [-5.218, 7.342, 14.412], [-8.036, 4.058, 14.362], [-0.93, 6.514, 14.406], [-6.593, -0.001, 14.364], [-9.445, -3.281, 14.397], [-2.362, -0.804, 14.41], [-1.894, 1.647, 13.624], [-3.309, 5.707, 13.61], [-6.142, 2.447, 13.6], [-8.957, -0.835, 13.622], [-4.733, -1.635, 13.61], [-7.574, 6.521, 13.623], [-0.468, 8.989, 13.609], [-8.023, 4.087, 11.786], [-9.439, -3.27, 11.786], [-2.36, -0.817, 11.786], [-5.192, 7.357, 11.786], [-0.944, 6.54, 11.786], [-3.776, 3.27, 11.786], [-6.607, 0.0, 11.786], [-1.888, 1.635, 11.01], [-3.304, 5.722, 11.01], [-6.135, 2.452, 11.01], [-8.967, -0.817, 11.01], [-4.72, -1.635, 11.01], [-7.551, 6.54, 11.01], [-0.472, 8.992, 11.01], [0.0, 0.0, 10.156], [-1.416, 4.087, 10.156], [-4.248, 0.817, 10.156], [-7.079, -2.452, 10.156], [-2.832, 8.174, 10.156], [-5.663, 4.905, 10.156], [-8.495, 1.635, 10.156], [-6.135, 2.452, 8.409], [-7.551, 6.54, 8.409], [-0.472, 8.992, 8.409], [-3.304, 5.722, 8.409], [-8.967, -0.817, 8.409], [-1.888, 1.635, 8.409], [-4.72, -1.635, 8.409], [0.0, 0.0, 7.544], [-1.416, 4.087, 7.544], [-4.248, 0.817, 7.544], [-7.079, -2.452, 7.544], [-2.832, 8.174, 7.544], [-5.663, 4.905, 7.544], [-8.495, 1.635, 7.544], [-8.023, 4.087, 7.0], [-9.439, -3.27, 7.0], [-2.36, -0.817, 7.0], [-5.192, 7.357, 7.0], [-0.944, 6.54, 7.0], [-3.776, 3.27, 7.0], [-6.607, 0.0, 7.0]]}, "structure_after_dft": {"cell_A": [[0.0, 11.444, 0.0], [-9.911, -5.722, 0.0], [0.0, 0.0, 28.044]], "symbols": ["Mo", "Se", "Se", "Mo", "Se", "Se", "Mo", "Se", "Se", "Mo", "Se", "Se", "Mo", "Se", "Se", "Mo", "Se", "Se", "Mo", "Se", "Se", "Mo", "Se", "Se", "Mo", "Se", "Se", "Mo", "Se", "Se", "Mo", "Se", "Se", "Mo", "Se", "Se", "Al", "Al", "Al", "Al", "Al", "Al", "Al", "Au", "Au", "Au", "Au", "Au", "Au", "Au", "Al", "Al", "Al", "Al", "Al", "Al", "Al", "Al", "Al", "Al", "Al", "Al", "Al", "Al", "Au", "Au", "Au", "Au", "Au", "Au", "Au", "Al", "Al", "Al", "Al", "Al", "Al", "Al", "Al", "Al", "Al", "Al", "Al", "Al", "Al", "Au", "Au", "Au", "Au", "Au", "Au", "Au", "Al", "Al", "Al", "Al", "Al", "Al", "Al"], "positions_A": [[-9.476, -3.248, 19.316], [-9.459, -1.34, 20.979], [-9.501, -1.35, 17.639], [-6.169, -3.259, 19.35], [-6.188, -1.337, 20.982], [-6.191, -1.393, 17.64], [-7.828, -0.399, 19.296], [-7.808, 1.534, 20.922], [-7.884, 1.516, 17.618], [-9.503, 2.49, 19.319], [-9.466, 4.391, 20.978], [-9.511, 4.428, 17.636], [-4.521, -0.417, 19.326], [-4.541, 1.529, 20.928], [-4.485, 1.467, 17.618], [-6.17, 2.473, 19.236], [-6.17, 4.359, 20.926], [-6.14, 4.434, 17.619], [-7.83, 5.343, 19.296], [-7.834, 7.226, 20.98], [-7.818, 7.266, 17.641], [-1.229, -0.384, 19.347], [-1.225, 1.536, 20.98], [-1.202, 1.507, 17.641], [-2.859, 2.477, 19.299], [-2.863, 4.368, 20.982], [-2.816, 4.39, 17.64], [-4.494, 5.35, 19.327], [-4.531, 7.224, 21.026], [-4.5, 7.265, 17.697], [-1.21, 5.344, 19.346], [-1.193, 7.244, 21.021], [-1.251, 7.25, 17.69], [-2.87, 8.196, 19.395], [-2.879, 10.123, 21.024], [-2.86, 10.074, 17.695], [-0.005, -0.019, 15.085], [-1.426, 4.087, 15.088], [-4.264, 0.85, 15.056], [-7.076, -2.453, 15.084], [-2.833, 8.168, 14.928], [-5.696, 4.873, 15.055], [-8.464, 1.621, 15.054], [-3.787, 3.275, 14.339], [-5.211, 7.339, 14.371], [-8.033, 4.07, 14.337], [-0.928, 6.526, 14.366], [-6.6, -0.003, 14.338], [-9.444, -3.277, 14.357], [-2.368, -0.803, 14.369], [-1.892, 1.646, 13.671], [-3.305, 5.709, 13.655], [-6.139, 2.448, 13.649], [-8.956, -0.833, 13.67], [-4.732, -1.637, 13.655], [-7.569, 6.526, 13.67], [-0.47, 8.992, 13.654], [-8.023, 4.087, 11.784], [-9.439, -3.27, 11.784], [-2.36, -0.817, 11.784], [-5.192, 7.357, 11.784], [-0.944, 6.54, 11.784], [-3.776, 3.27, 11.784], [-6.607, 0.0, 11.784], [-1.888, 1.635, 11.031], [-3.304, 5.722, 11.031], [-6.135, 2.452, 11.031], [-8.967, -0.817, 11.031], [-4.72, -1.635, 11.031], [-7.551, 6.54, 11.031], [-0.472, 8.992, 11.031], [0.0, 0.0, 10.208], [-1.416, 4.087, 10.208], [-4.248, 0.817, 10.208], [-7.079, -2.452, 10.208], [-2.832, 8.174, 10.208], [-5.663, 4.905, 10.208], [-8.495, 1.635, 10.208], [-6.135, 2.452, 8.389], [-7.551, 6.54, 8.389], [-0.472, 8.992, 8.389], [-3.304, 5.722, 8.389], [-8.967, -0.817, 8.389], [-1.888, 1.635, 8.389], [-4.72, -1.635, 8.389], [0.0, 0.0, 7.64], [-1.416, 4.087, 7.64], [-4.248, 0.817, 7.64], [-7.079, -2.452, 7.64], [-2.832, 8.174, 7.64], [-5.663, 4.905, 7.64], [-8.495, 1.635, 7.64], [-8.023, 4.087, 7.005], [-9.439, -3.27, 7.005], [-2.36, -0.817, 7.005], [-5.192, 7.357, 7.005], [-0.944, 6.54, 7.005], [-3.776, 3.27, 7.005], [-6.607, 0.0, 7.005]]}}, {"contact_thickness": "12 planes", "contact_strains": [0.0202, 0.0202], "area_A2": 113.42, "weight": 0.5, "values": {"electron_barrier_eV": 0.719, "hole_barrier_eV": 1.086, "work_function_of_slab_underside_eV": 4.444, "vacuum_level_change_on_adding_sheet_eV": 0.101, "rigid_work_of_separation_J_per_m2": 0.568, "spacing_between_outer_planes_A": 2.639}, "largest_force_eV_per_A": 0.019, "structure_from_learned_potential": {"cell_A": [[0.0, 11.444, 0.0], [-9.911, -5.722, 0.0], [0.0, 0.0, 31.486]], "symbols": ["Mo", "Se", "Se", "Mo", "Se", "Se", "Mo", "Se", "Se", "Mo", "Se", "Se", "Mo", "Se", "Se", "Mo", "Se", "Se", "Mo", "Se", "Se", "Mo", "Se", "Se", "Mo", "Se", "Se", "Mo", "Se", "Se", "Mo", "Se", "Se", "Mo", "Se", "Se", "Al", "Al", "Al", "Al", "Al", "Al", "Al", "Au", "Au", "Au", "Au", "Au", "Au", "Au", "Al", "Al", "Al", "Al", "Al", "Al", "Al", "Al", "Al", "Al", "Al", "Al", "Al", "Al", "Au", "Au", "Au", "Au", "Au", "Au", "Au", "Al", "Al", "Al", "Al", "Al", "Al", "Al", "Al", "Al", "Al", "Al", "Al", "Al", "Al", "Au", "Au", "Au", "Au", "Au", "Au", "Au", "Al", "Al", "Al", "Al", "Al", "Al", "Al", "Al", "Al", "Al", "Al", "Al", "Al", "Al", "Au", "Au", "Au", "Au", "Au", "Au", "Au", "Al", "Al", "Al", "Al", "Al", "Al", "Al"], "positions_A": [[-11.96, 2.262, 22.817], [-11.997, 4.172, 24.478], [-11.961, 4.149, 21.162], [-8.673, 2.273, 22.826], [-8.656, 4.186, 24.486], [-8.688, 4.17, 21.168], [-10.327, 5.112, 22.822], [-10.346, 7.056, 24.429], [-10.295, 6.96, 21.11], [-11.971, 7.963, 22.709], [-11.982, 9.872, 24.372], [-11.918, 9.891, 21.085], [-7.033, 5.144, 22.776], [-7.021, 7.043, 24.431], [-7.023, 7.052, 21.104], [-8.674, 7.981, 22.757], [-8.662, 9.888, 24.427], [-8.638, 9.882, 21.101], [-10.296, 10.849, 22.764], [-10.317, 12.727, 24.478], [-10.3, 12.773, 21.159], [-3.7, 5.141, 22.709], [-3.724, 7.0, 24.426], [-3.668, 7.092, 21.105], [-5.362, 7.984, 22.757], [-5.371, 9.884, 24.429], [-5.383, 9.877, 21.104], [-7.017, 10.853, 22.761], [-6.985, 12.759, 24.435], [-7.084, 12.767, 21.114], [-3.723, 10.825, 22.768], [-3.725, 12.77, 24.378], [-3.752, 12.708, 21.088], [-5.388, 13.717, 22.717], [-5.343, 15.619, 24.382], [-5.396, 15.669, 21.088], [-0.007, 0.043, 18.486], [-1.446, 4.074, 18.5], [-4.227, 0.826, 18.507], [-7.084, -2.463, 18.562], [-2.875, 8.129, 18.491], [-5.647, 4.863, 18.512], [-8.459, 1.598, 18.472], [-3.774, 3.252, 17.783], [-5.224, 7.322, 17.813], [-8.025, 4.067, 17.855], [-0.956, 6.527, 17.844], [-6.576, -0.03, 17.814], [-9.443, -3.246, 17.808], [-2.354, -0.832, 17.844], [-1.892, 1.627, 17.04], [-3.315, 5.701, 17.04], [-6.127, 2.44, 17.042], [-8.959, -0.815, 17.048], [-4.714, -1.665, 17.052], [-7.571, 6.529, 17.052], [-0.473, 8.979, 17.047], [-8.023, 4.087, 15.215], [-9.439, -3.27, 15.215], [-2.36, -0.817, 15.215], [-5.192, 7.357, 15.215], [-0.944, 6.54, 15.215], [-3.776, 3.27, 15.215], [-6.607, 0.0, 15.215], [-1.888, 1.635, 14.44], [-3.304, 5.722, 14.44], [-6.135, 2.452, 14.44], [-8.967, -0.817, 14.44], [-4.72, -1.635, 14.44], [-7.551, 6.54, 14.44], [-0.472, 8.992, 14.44], [0.0, 0.0, 13.584], [-1.416, 4.087, 13.584], [-4.248, 0.817, 13.584], [-7.079, -2.452, 13.584], [-2.832, 8.174, 13.584], [-5.663, 4.905, 13.584], [-8.495, 1.635, 13.584], [-6.135, 2.452, 11.834], [-7.551, 6.54, 11.834], [-0.472, 8.992, 11.834], [-3.304, 5.722, 11.834], [-8.967, -0.817, 11.834], [-1.888, 1.635, 11.834], [-4.72, -1.635, 11.834], [0.0, 0.0, 10.994], [-1.416, 4.087, 10.994], [-4.248, 0.817, 10.994], [-7.079, -2.452, 10.994], [-2.832, 8.174, 10.994], [-5.663, 4.905, 10.994], [-8.495, 1.635, 10.994], [-8.023, 4.087, 10.168], [-9.439, -3.27, 10.168], [-2.36, -0.817, 10.168], [-5.192, 7.357, 10.168], [-0.944, 6.54, 10.168], [-3.776, 3.27, 10.168], [-6.607, 0.0, 10.168], [-4.248, 0.817, 8.404], [-5.663, 4.905, 8.404], [-8.495, 1.635, 8.404], [-1.416, 4.087, 8.404], [-7.079, -2.452, 8.404], [0.0, 0.0, 8.404], [-2.832, 8.174, 8.404], [-8.023, 4.087, 7.544], [-9.439, -3.27, 7.544], [-2.36, -0.817, 7.544], [-5.192, 7.357, 7.544], [-0.944, 6.54, 7.544], [-3.776, 3.27, 7.544], [-6.607, 0.0, 7.544], [-6.135, 2.452, 7.0], [-7.551, 6.54, 7.0], [-0.472, 8.992, 7.0], [-3.304, 5.722, 7.0], [-8.967, -0.817, 7.0], [-1.888, 1.635, 7.0], [-4.72, -1.635, 7.0]]}, "structure_after_dft": {"cell_A": [[0.0, 11.444, 0.0], [-9.911, -5.722, 0.0], [0.0, 0.0, 31.486]], "symbols": ["Mo", "Se", "Se", "Mo", "Se", "Se", "Mo", "Se", "Se", "Mo", "Se", "Se", "Mo", "Se", "Se", "Mo", "Se", "Se", "Mo", "Se", "Se", "Mo", "Se", "Se", "Mo", "Se", "Se", "Mo", "Se", "Se", "Mo", "Se", "Se", "Mo", "Se", "Se", "Al", "Al", "Al", "Al", "Al", "Al", "Al", "Au", "Au", "Au", "Au", "Au", "Au", "Au", "Al", "Al", "Al", "Al", "Al", "Al", "Al", "Al", "Al", "Al", "Al", "Al", "Al", "Al", "Au", "Au", "Au", "Au", "Au", "Au", "Au", "Al", "Al", "Al", "Al", "Al", "Al", "Al", "Al", "Al", "Al", "Al", "Al", "Al", "Al", "Au", "Au", "Au", "Au", "Au", "Au", "Au", "Al", "Al", "Al", "Al", "Al", "Al", "Al", "Al", "Al", "Al", "Al", "Al", "Al", "Al", "Au", "Au", "Au", "Au", "Au", "Au", "Au", "Al", "Al", "Al", "Al", "Al", "Al", "Al"], "positions_A": [[-11.959, 2.272, 22.837], [-11.986, 4.181, 24.49], [-11.953, 4.158, 21.164], [-8.67, 2.274, 22.846], [-8.652, 4.188, 24.498], [-8.684, 4.168, 21.173], [-10.316, 5.118, 22.841], [-10.337, 7.063, 24.436], [-10.284, 6.977, 21.096], [-11.961, 7.97, 22.722], [-11.978, 9.88, 24.382], [-11.914, 9.906, 21.073], [-7.033, 5.143, 22.799], [-7.02, 7.05, 24.445], [-7.026, 7.052, 21.104], [-8.669, 7.994, 22.778], [-8.655, 9.898, 24.442], [-8.636, 9.9, 21.099], [-10.293, 10.863, 22.789], [-10.316, 12.739, 24.492], [-10.304, 12.784, 21.165], [-3.7, 5.147, 22.725], [-3.721, 7.009, 24.437], [-3.679, 7.094, 21.096], [-5.362, 7.987, 22.779], [-5.364, 9.889, 24.443], [-5.371, 9.88, 21.101], [-7.007, 10.855, 22.782], [-6.98, 12.762, 24.446], [-7.072, 12.762, 21.106], [-3.711, 10.828, 22.79], [-3.716, 12.776, 24.387], [-3.741, 12.709, 21.074], [-5.382, 13.718, 22.732], [-5.339, 15.623, 24.392], [-5.399, 15.669, 21.075], [-0.013, 0.044, 18.446], [-1.444, 4.096, 18.494], [-4.22, 0.83, 18.495], [-7.083, -2.451, 18.492], [-2.863, 8.141, 18.449], [-5.66, 4.871, 18.497], [-8.462, 1.621, 18.426], [-3.776, 3.265, 17.754], [-5.214, 7.334, 17.765], [-8.028, 4.088, 17.793], [-0.947, 6.538, 17.787], [-6.579, -0.009, 17.764], [-9.447, -3.242, 17.763], [-2.359, -0.824, 17.787], [-1.893, 1.642, 17.05], [-3.313, 5.708, 17.052], [-6.123, 2.452, 17.05], [-8.96, -0.807, 17.056], [-4.713, -1.652, 17.06], [-7.568, 6.541, 17.058], [-0.475, 8.991, 17.044], [-8.023, 4.087, 15.198], [-9.439, -3.27, 15.198], [-2.36, -0.817, 15.198], [-5.192, 7.357, 15.198], [-0.944, 6.54, 15.198], [-3.776, 3.27, 15.198], [-6.607, 0.0, 15.198], [-1.888, 1.635, 14.417], [-3.304, 5.722, 14.417], [-6.135, 2.452, 14.417], [-8.967, -0.817, 14.417], [-4.72, -1.635, 14.417], [-7.551, 6.54, 14.417], [-0.472, 8.992, 14.417], [0.0, 0.0, 13.616], [-1.416, 4.087, 13.616], [-4.248, 0.817, 13.616], [-7.079, -2.452, 13.616], [-2.832, 8.174, 13.616], [-5.663, 4.905, 13.616], [-8.495, 1.635, 13.616], [-6.135, 2.452, 11.804], [-7.551, 6.54, 11.804], [-0.472, 8.992, 11.804], [-3.304, 5.722, 11.804], [-8.967, -0.817, 11.804], [-1.888, 1.635, 11.804], [-4.72, -1.635, 11.804], [0.0, 0.0, 11.013], [-1.416, 4.087, 11.013], [-4.248, 0.817, 11.013], [-7.079, -2.452, 11.013], [-2.832, 8.174, 11.013], [-5.663, 4.905, 11.013], [-8.495, 1.635, 11.013], [-8.023, 4.087, 10.206], [-9.439, -3.27, 10.206], [-2.36, -0.817, 10.206], [-5.192, 7.357, 10.206], [-0.944, 6.54, 10.206], [-3.776, 3.27, 10.206], [-6.607, 0.0, 10.206], [-4.248, 0.817, 8.388], [-5.663, 4.905, 8.388], [-8.495, 1.635, 8.388], [-1.416, 4.087, 8.388], [-7.079, -2.452, 8.388], [0.0, 0.0, 8.388], [-2.832, 8.174, 8.388], [-8.023, 4.087, 7.618], [-9.439, -3.27, 7.618], [-2.36, -0.817, 7.618], [-5.192, 7.357, 7.618], [-0.944, 6.54, 7.618], [-3.776, 3.27, 7.618], [-6.607, 0.0, 7.618], [-6.135, 2.452, 6.996], [-7.551, 6.54, 6.996], [-0.472, 8.992, 6.996], [-3.304, 5.722, 6.996], [-8.967, -0.817, 6.996], [-1.888, 1.635, 6.996], [-4.72, -1.635, 6.996]]}}], "run_times": ["starting structure from the learned potential PET-MAD, 2 runs (99 to 120 atoms): 43 to 63 s each on 16 vCPUs (AMD EPYC).", "r²SCAN+rVV10 relaxation in our DFT code, 2 runs (99 to 120 atoms): 186 to 479 s each on 60 vCPUs (AMD EPYC).", "r²SCAN+rVV10 single point in our DFT code, 2 runs (99 to 120 atoms): 133 to 345 s each on 60 vCPUs (AMD EPYC).", "r²SCAN+rVV10 single points on the whole and its two parts in our DFT code, 2 runs (99 to 120 atoms): 148 to 269 s each on 60 vCPUs (AMD EPYC).", "single point in r²SCAN+rVV10, in our DFT code, 2 runs (63 to 84 atoms): 136 to 196 s each on 16 vCPUs (Intel Xeon)."]}